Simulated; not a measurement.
{"formula": "Zn2TeSe", "space_group": "I-42d", "property": "point defect", "of": {"defect": "Li on Zn's site"}, "method": {"name": "HSE06 supercell at one k-point, with the atoms held where r²SCAN+rVV10 left them after a search in PBEsol, and corrected for its size", "program": "VASP 6.6.1, with our DFT code for the band gap and the permittivities, and pydefect 0.10.1 for the correction", "known_error": "Only two deep acceptors' levels were checked, which were 0.06 and 0.13 eV deeper than measured."}, "notes": ["Charges from +1 to −1 were calculated, in a supercell of 48 atoms whose images lie 11.0 Å apart. There, at one mean-value k-point, away from Γ, VASP relaxed seven defect structures with PBEsol, and then, with r²SCAN+rVV10, the best at each charge that the defect held. A relaxation stops, often at its first step in the second functional, once it is predicted to gain under 4 meV more in the first or 8 meV in the second, and that gain is counted. One that runs out of steps may have up to 50 meV left. The size correction (after Kumagai and Oba) uses a static permittivity of 10.0.", "Only the nearest neighbours are listed, so longer bonds may be left out.", "A shallow level's depth isn't the hybrid's own, since the model takes its mass and permittivity from the study in r²SCAN.", "The remaining notes are on the crystal's structure and ground state.", "The gap in r²SCAN+rVV10 is typically 20 to 30% too narrow, by our tests.", "With spin–orbit coupling a gap in r²SCAN+rVV10 is usually too narrow, so it needn't be nearer the real one than the gap without."], "caution": "Some of these results are doubtful; see the notes after them.", "values": {"host_band_gap_eV": 2.28, "stable_charges": [0, -1], "transition_levels": [{"charges": "0/-1", "above_valence_band_eV": 0.06, "below_conduction_band_eV": 2.23, "kind": "shallow acceptor"}]}, "structure": {"cell": {"a": 5.861, "c": 11.712}, "sites": [["Zn", "8d", 0.274, 0.25, 0.125], ["Te", "4a", 0, 0, 0], ["Se", "4b", 0, 0, 0.5]], "relaxed_in": "r²SCAN+rVV10", "starting_structure": "a calculated one from the Alexandria database"}, "ground_state": {"method": "r²SCAN+rVV10", "program": "our DFT code", "energy_above_hull_meV_per_atom": 14, "magnetic_order": "none"}, "notes_on_the_results": {"notes": ["VASP then ran HSE06 on two of the defect's structures and on the perfect cell, with the atoms held. Those are the states that were stable in r²SCAN or might become so, and the hybrid hasn't tested any other charge. The valence-band top is the perfect cell's highest level, moved by r²SCAN's step from its k-point to the true top, and the gap of 2.3 eV is HSE06's by our DFT code. These values leave out spin–orbit coupling, which narrows the ground state's gap by 0.19 eV.", "As the Fermi level rises through the gap, the defect's charge goes from 0 to −1. (0/−1) is shallow: no deeper state of its hole was found, and a hydrogen-like model with a calculated band mass of 0.4 free-electron masses binds it by roughly 0.055 eV. No positive state was found to be stable in the gap.", "Counting from the valence-band top, the study from r²SCAN+rVV10's energies, in the same gap, has (0/−1) shallow, about 0.055 eV from the valence-band top by a hydrogen-like model.", "At a charge of −1, it has 2 Se at 2.46 Å and 2 Te at 2.66 Å, where Zn had 2 Se at 2.46 Å and 2 Te at 2.62 Å.", "In HSE06 some of the charge is in a band at a charge of 0, so that state is left out.", "These further numbers aren't settled. A state at a charge of 0 isn't counted, since some of the charge is in a band. If it is counted, then by HSE06's own states, at 0 and −1, (0/−1) lies 0.17 eV above the valence-band top. The energy of so spread a hole depends on the cell. At its one k-point, the perfect crystal's highest filled level lies 0.17 eV below the valence-band top, and the hole gains up to 0.11 eV by exchange with itself.", "The remaining notes are on the crystal's structure and ground state.", "An estimate puts this formula's other structure higher. It rests on a stored DFT result in our DFT code's r²SCAN, shifted by a fit to the scale of our DFT code's r²SCAN+rVV10. Only the shift depends on a structure that a learned potential relaxed."]}, "run_times": {"this_property": ["Our DFT code, r²SCAN single point, 2 runs (8 atoms): 8 s (75 k-points) and 12 s (200 k-points) on 4 vCPUs (AMD EPYC).", "Our DFT code, r²SCAN single point with band energies, 3 runs (8 atoms): from 9 s (75 k-points, bands at 13 k-points) to 35 s (75 k-points, bands at 49 k-points) on 4 vCPUs, summing to 61 s.", "Our DFT code, HSE06 single point with band energies (8 atoms, 75 k-points, bands at 1 k-point): 37 s on 16 vCPUs (AMD EPYC).", "Our DFT code, r²SCAN DFPT Γ-point phonons, permittivity and Born charges with their ground state (8 atoms, 75 k-points, 7×7×7 k-mesh for the density and further k-points of its own for the field's response): 44 s on 16 vCPUs (AMD EPYC).", "pydefect, finite-size charge corrections, 7 runs: 2 to 3 s each on 4 vCPUs, summing to 15 s.", "Its runs, timed or not, include those on the perfect crystal, and the semilocal search for the defect's structures."]}}